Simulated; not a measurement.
{"material": "monolayer InSe on V(100)", "family": "contacts to monolayer semiconductors", "design": {"channel": "InSe", "contact": "V", "face": "(100)"}, "system": "monolayer InSe on V(100)", "channel": "InSe", "contact": "V", "contact_structure": "bcc", "contact_face": "(100)", "method": "One unstrained sheet on a slab of the contact, relaxed in r²SCAN+rVV10 by our DFT code, with 0.1 eV of Gaussian smearing, from a structure that the learned potential PET-MAD had chosen and relaxed. The free sheet's HSE06 band edges, with spin–orbit shifts from r²SCAN in VASP, are placed by the electrostatic potential at the sheet's innermost atoms. The values are the cells' weighted mean.", "check_against_measurements": {"summary": "Against published spectra of 18 monolayers on clean conductors (such as those of Bruix et al.), hole barriers were 0.20 eV off (root mean square, and 0.64 at worst), and the change from one channel to another 0.13 eV off, while three monolayer transistors' electron barriers (Xing et al. and Liu et al.) were 0.16 to 0.63 eV under the calculated ones. The change from one contact to another is much less sure: in those spectra it was 0.23 eV off, no better than predicting no change (0.20), and in devices, mostly of thicker flakes that were calculated as one sheet, it was 0.34 eV off against 0.42, a gain that rests on one laboratory's series, with only 5 of 14 large calculated changes measured at half their size or more. One more measured contact gave no result, as its relaxation didn't settle. A later comparison, with one spectrum each of MoSSe, WSSe, PtTe₂, phosphorene, arsenene and PbI₂ (such as that of Sakano et al.), was worse: their hole barriers were 0.38 eV off (0.73 for phosphorene), and a change of channel 0.41 eV, against 0.73 for predicting none. Beyond those, only the dichalcogenides of Mo and W, PtSe₂, InSe and GaSe were compared. The other properties, the metallic compounds and most of the other contacts weren't.", "properties": {"electron barrier": {"bar": "missed, with an error of 0.23 eV in a change of contact in spectra, against 0.20 for predicting no change, though it met the bar in devices and, over all the spectra, for a change of channel", "least_change_taken_as_resolved": "0.45 eV"}, "hole barrier": {"bar": "missed, with an error of 0.23 eV in a change of contact in spectra, against 0.20 for predicting no change, though it met the bar in devices and, over all the spectra, for a change of channel", "least_change_taken_as_resolved": "0.45 eV"}}, "failed": {"a barrier's change between two contacts, against spectra": "an error in a change of 0.23 eV, against a bar of 0.40 and 0.20 for predicting no change, though it beat that against devices"}}, "limits": "This is an ideal, clean and static contact to an undoped sheet, unlike a metal that is evaporated straight onto one. The free sheet's edges are moved rigidly, which leaves out the contact's screening of the gap and the mixing of their states. Barriers read from transistors can be far lower. Only pure Fe, Co and Ni have spin, and no charge density wave is looked for, though a contact's free top layer can relax into one. The sheet can shift one thin slab's work function by up to about 0.3 eV.", "caution": "Some of these results are doubtful; see the notes after them.", "definitions": "The electron barrier is the sheet's conduction edge less the Fermi level, and the hole barrier the Fermi level less its valence edge. The spacing is between the two facing planes of atoms. The work of separation parts the two without letting either relax.", "free_sheet": {"structure": "GaSe type", "lattice_A": [4.007, 4.007], "ionisation_energy_eV": 6.473, "electron_affinity_eV": 4.061}, "values": {"electron_barrier_eV": 0.975, "hole_barrier_eV": 1.437, "work_function_of_slab_underside_eV": 3.888, "vacuum_level_change_on_adding_sheet_eV": 1.279, "rigid_work_of_separation_J_per_m2": 5.061, "spacing_between_outer_planes_A": 1.523}, "cells": [{"contact_thickness": "6 planes", "contact_strains": [0.007, -0.0145], "area_A2": 166.87, "weight": 0.5, "values": {"electron_barrier_eV": 0.922, "hole_barrier_eV": 1.49, "work_function_of_slab_underside_eV": 3.885, "vacuum_level_change_on_adding_sheet_eV": 1.241, "rigid_work_of_separation_J_per_m2": 5.054, "spacing_between_outer_planes_A": 1.526}, "largest_force_eV_per_A": 0.025, "structure_from_learned_potential": {"cell_A": [[-2.004, 10.411, 0.0], [-16.029, 0.0, 0.0], [0.0, 0.0, 29.657]], "symbols": ["In", "In", "Se", "Se", "In", "In", "Se", "Se", "In", "In", "Se", "Se", "In", "In", "Se", "Se", "In", "In", "Se", "Se", "In", "In", "Se", "Se", "In", "In", "Se", "Se", "In", "In", "Se", "Se", "In", "In", "Se", "Se", "In", "In", "Se", "Se", "In", "In", "Se", "Se", "In", "In", "Se", "Se", "V", "V", "V", "V", "V", "V", "V", "V", "V", "V", "V", "V", "V", "V", "V", "V", "V", "V", "V", "V", "V", "V", "V", "V", "V", "V", "V", "V", "V", "V", "V", "V", "V", "V", "V", "V", "V", "V", "V", "V", "V", "V", "V", "V", "V", "V", "V", "V", "V", "V", "V", "V", "V", "V", "V", "V", "V", "V", "V", "V", "V", "V", "V", "V", "V", "V", "V", "V", "V", "V", "V", "V", "V", "V", "V", "V", "V", "V", "V", "V", "V", "V", "V", "V", "V", "V", "V", "V", "V", "V", "V", "V", "V", "V", "V", "V", "V", "V", "V", "V", "V", "V", "V", "V", "V", "V", "V", "V", "V", "V", "V", "V", "V", "V"], "positions_A": [[-28.279, 4.734, 20.531], [-26.903, 5.577, 18.185], [-28.826, 7.087, 21.543], [-27.184, 7.718, 16.581], [-30.446, 8.005, 19.607], [-30.318, 7.366, 16.803], [-30.692, 10.299, 20.912], [-29.268, 10.303, 15.704], [-32.408, 11.498, 19.297], [-32.178, 11.268, 16.437], [-32.469, 13.715, 20.784], [-31.064, 14.167, 15.655], [-24.501, 4.705, 21.372], [-23.716, 4.313, 18.612], [-24.617, 7.11, 22.49], [-24.009, 7.833, 15.623], [-26.483, 8.303, 20.986], [-25.814, 9.366, 18.403], [-26.708, 10.526, 22.472], [-25.667, 11.661, 15.538], [-28.442, 11.739, 20.866], [-27.654, 11.703, 18.142], [-28.755, 13.96, 22.31], [-27.746, 14.075, 16.618], [-20.628, 4.66, 20.976], [-20.825, 5.978, 18.392], [-20.29, 7.136, 21.944], [-20.934, 6.912, 15.645], [-22.577, 8.079, 20.99], [-23.842, 7.202, 18.52], [-22.285, 10.497, 22.026], [-22.58, 10.736, 15.633], [-24.578, 11.699, 21.299], [-24.625, 12.087, 18.517], [-24.403, 14.013, 22.657], [-24.393, 14.527, 15.622], [-16.478, 4.598, 19.649], [-16.175, 4.874, 16.864], [-16.621, 6.983, 20.701], [-17.182, 8.257, 15.682], [-18.963, 7.826, 19.628], [-19.853, 9.528, 16.907], [-18.348, 10.257, 20.626], [-18.915, 12.302, 15.651], [-20.581, 11.546, 20.249], [-21.899, 12.386, 17.907], [-20.217, 13.939, 21.368], [-21.153, 14.646, 16.669], [-9.444, 0.503, 14.168], [-12.154, 1.735, 14.337], [-15.056, 3.056, 14.413], [-0.002, -0.063, 14.399], [-2.73, 1.112, 14.256], [-5.566, 2.184, 14.337], [-8.396, 3.36, 14.458], [-10.896, 4.518, 14.504], [-13.809, 5.804, 14.477], [-16.316, 6.26, 14.454], [-1.683, 3.996, 14.561], [-4.254, 4.799, 14.46], [-7.049, 6.022, 14.311], [-9.996, 7.046, 14.466], [-12.575, 8.14, 14.551], [-15.214, 9.214, 14.492], [-3.041, 7.564, 14.281], [-5.902, 8.732, 14.334], [-8.659, 9.821, 14.313], [-13.394, 10.139, 12.924], [-14.081, 0.86, 13.058], [-0.776, 1.94, 12.934], [-3.907, 9.582, 12.951], [-4.692, 0.264, 12.889], [-7.456, 1.376, 12.875], [-10.234, 2.504, 12.913], [-12.951, 3.658, 12.996], [-15.662, 4.686, 12.813], [-2.339, 5.719, 12.893], [-3.534, 3.017, 12.909], [-6.286, 4.095, 12.904], [-9.044, 5.202, 12.924], [-11.795, 6.32, 12.926], [-14.508, 7.42, 12.883], [-17.177, 8.48, 12.948], [-5.087, 6.826, 12.915], [-7.877, 7.929, 12.884], [-10.619, 8.994, 12.914], [-15.29, 9.315, 11.446], [0.0, 0.0, 11.446], [-2.742, 1.096, 11.446], [-5.905, 8.767, 11.446], [-8.647, 9.863, 11.446], [-9.385, 0.548, 11.446], [-12.127, 1.644, 11.446], [-14.869, 2.74, 11.446], [-1.582, 3.836, 11.446], [-4.324, 4.931, 11.446], [-5.483, 2.192, 11.446], [-8.225, 3.288, 11.446], [-10.967, 4.384, 11.446], [-13.709, 5.479, 11.446], [-16.45, 6.575, 11.446], [-3.164, 7.671, 11.446], [-7.065, 6.027, 11.446], [-9.807, 7.123, 11.446], [-12.549, 8.219, 11.446], [-17.241, 8.493, 9.86], [-3.954, 9.589, 9.86], [-4.693, 0.274, 9.86], [-7.856, 7.945, 9.86], [-10.598, 9.041, 9.86], [-13.34, 10.137, 9.86], [-14.078, 0.822, 9.86], [-0.791, 1.918, 9.86], [-3.533, 3.014, 9.86], [-6.274, 4.11, 9.86], [-7.434, 1.37, 9.86], [-10.176, 2.466, 9.86], [-12.918, 3.562, 9.86], [-15.66, 4.658, 9.86], [-2.373, 5.753, 9.86], [-5.114, 6.849, 9.86], [-9.016, 5.205, 9.86], [-11.758, 6.301, 9.86], [-14.5, 7.397, 9.86], [-3.164, 7.671, 8.356], [-5.905, 8.767, 8.356], [-8.647, 9.863, 8.356], [-9.807, 7.123, 8.356], [-12.549, 8.219, 8.356], [-15.29, 9.315, 8.356], [0.0, 0.0, 8.356], [-2.742, 1.096, 8.356], [-5.483, 2.192, 8.356], [-8.225, 3.288, 8.356], [-9.385, 0.548, 8.356], [-12.127, 1.644, 8.356], [-14.869, 2.74, 8.356], [-1.582, 3.836, 8.356], [-4.324, 4.931, 8.356], [-7.065, 6.027, 8.356], [-10.967, 4.384, 8.356], [-13.709, 5.479, 8.356], [-16.45, 6.575, 8.356], [-5.114, 6.849, 7.0], [-7.856, 7.945, 7.0], [-10.598, 9.041, 7.0], [-11.758, 6.301, 7.0], [-14.5, 7.397, 7.0], [-17.241, 8.493, 7.0], [-3.954, 9.589, 7.0], [-4.693, 0.274, 7.0], [-7.434, 1.37, 7.0], [-10.176, 2.466, 7.0], [-13.34, 10.137, 7.0], [-14.078, 0.822, 7.0], [-0.791, 1.918, 7.0], [-3.533, 3.014, 7.0], [-6.274, 4.11, 7.0], [-9.016, 5.205, 7.0], [-12.918, 3.562, 7.0], [-15.66, 4.658, 7.0], [-2.373, 5.753, 7.0]]}, "structure_after_dft": {"cell_A": [[-2.004, 10.411, 0.0], [-16.029, 0.0, 0.0], [0.0, 0.0, 29.657]], "symbols": ["In", "In", "Se", "Se", "In", "In", "Se", "Se", "In", "In", "Se", "Se", "In", "In", "Se", "Se", "In", "In", "Se", "Se", "In", "In", "Se", "Se", "In", "In", "Se", "Se", "In", "In", "Se", "Se", "In", "In", "Se", "Se", "In", "In", "Se", "Se", "In", "In", "Se", "Se", "In", "In", "Se", "Se", "V", "V", "V", "V", "V", "V", "V", "V", "V", "V", "V", "V", "V", "V", "V", "V", "V", "V", "V", "V", "V", "V", "V", "V", "V", "V", "V", "V", "V", "V", "V", "V", "V", "V", "V", "V", "V", "V", "V", "V", "V", "V", "V", "V", "V", "V", "V", "V", "V", "V", "V", "V", "V", "V", "V", "V", "V", "V", "V", "V", "V", "V", "V", "V", "V", "V", "V", "V", "V", "V", "V", "V", "V", "V", "V", "V", "V", "V", "V", "V", "V", "V", "V", "V", "V", "V", "V", "V", "V", "V", "V", "V", "V", "V", "V", "V", "V", "V", "V", "V", "V", "V", "V", "V", "V", "V", "V", "V", "V", "V", "V", "V", "V", "V"], "positions_A": [[-27.981, 4.755, 20.233], [-26.066, 5.76, 18.376], [-28.786, 6.949, 21.474], [-27.165, 7.592, 16.631], [-30.32, 7.954, 19.52], [-30.141, 7.222, 16.766], [-30.65, 10.254, 20.812], [-29.293, 10.201, 15.639], [-32.22, 11.459, 19.031], [-32.123, 11.241, 16.174], [-32.192, 13.7, 20.478], [-31.017, 14.106, 15.65], [-24.29, 4.67, 21.348], [-23.09, 4.334, 18.676], [-24.606, 7.068, 22.468], [-24.023, 7.829, 15.593], [-26.533, 8.271, 20.968], [-25.77, 9.221, 18.386], [-26.695, 10.469, 22.491], [-25.691, 11.641, 15.544], [-28.429, 11.677, 20.886], [-27.471, 12.168, 18.284], [-28.588, 13.972, 22.184], [-27.729, 14.209, 16.538], [-20.502, 4.58, 20.969], [-20.607, 6.044, 18.422], [-20.236, 7.018, 22.116], [-20.934, 6.936, 15.604], [-22.484, 8.027, 21.134], [-23.501, 7.341, 18.538], [-22.179, 10.484, 22.003], [-22.573, 10.72, 15.586], [-24.541, 11.628, 21.337], [-24.609, 11.863, 18.539], [-24.251, 13.922, 22.689], [-24.374, 14.512, 15.614], [-16.349, 4.496, 19.522], [-16.131, 4.845, 16.744], [-16.434, 6.854, 20.705], [-17.186, 8.292, 15.662], [-18.802, 7.742, 19.924], [-19.909, 9.556, 16.958], [-18.27, 10.304, 20.412], [-18.888, 12.31, 15.588], [-20.566, 11.527, 20.116], [-21.978, 12.424, 17.868], [-20.08, 13.859, 21.292], [-21.125, 14.684, 16.733], [-9.442, 0.491, 14.169], [-12.122, 1.722, 14.261], [-14.993, 2.982, 14.34], [-0.04, -0.108, 14.305], [-2.74, 1.136, 14.2], [-5.576, 2.185, 14.299], [-8.387, 3.381, 14.404], [-10.95, 4.453, 14.404], [-13.793, 5.728, 14.438], [-16.314, 6.298, 14.418], [-1.721, 4.013, 14.502], [-4.231, 4.804, 14.437], [-7.046, 5.999, 14.287], [-9.966, 7.054, 14.394], [-12.474, 8.048, 14.466], [-15.19, 9.106, 14.371], [-3.024, 7.503, 14.237], [-5.908, 8.719, 14.25], [-8.683, 9.805, 14.27], [-13.371, 10.116, 12.89], [-14.081, 0.829, 12.964], [-0.781, 1.936, 12.895], [-3.918, 9.58, 12.895], [-4.684, 0.272, 12.857], [-7.466, 1.37, 12.854], [-10.214, 2.479, 12.888], [-12.937, 3.602, 12.913], [-15.656, 4.658, 12.84], [-2.349, 5.711, 12.869], [-3.54, 3.015, 12.886], [-6.286, 4.099, 12.876], [-9.044, 5.198, 12.885], [-11.772, 6.299, 12.876], [-14.487, 7.403, 12.858], [-17.188, 8.47, 12.902], [-5.08, 6.833, 12.874], [-7.865, 7.919, 12.865], [-10.612, 9.009, 12.881], [-15.29, 9.315, 11.437], [0.0, 0.0, 11.437], [-2.742, 1.096, 11.437], [-5.905, 8.767, 11.437], [-8.647, 9.863, 11.437], [-9.385, 0.548, 11.437], [-12.127, 1.644, 11.437], [-14.869, 2.74, 11.437], [-1.582, 3.836, 11.437], [-4.324, 4.931, 11.437], [-5.483, 2.192, 11.437], [-8.225, 3.288, 11.437], [-10.967, 4.384, 11.437], [-13.709, 5.479, 11.437], [-16.45, 6.575, 11.437], [-3.164, 7.671, 11.437], [-7.065, 6.027, 11.437], [-9.807, 7.123, 11.437], [-12.549, 8.219, 11.437], [-17.241, 8.493, 9.882], [-3.954, 9.589, 9.882], [-4.693, 0.274, 9.882], [-7.856, 7.945, 9.882], [-10.598, 9.041, 9.882], [-13.34, 10.137, 9.882], [-14.078, 0.822, 9.882], [-0.791, 1.918, 9.882], [-3.533, 3.014, 9.882], [-6.274, 4.11, 9.882], [-7.434, 1.37, 9.882], [-10.176, 2.466, 9.882], [-12.918, 3.562, 9.882], [-15.66, 4.658, 9.882], [-2.373, 5.753, 9.882], [-5.114, 6.849, 9.882], [-9.016, 5.205, 9.882], [-11.758, 6.301, 9.882], [-14.5, 7.397, 9.882], [-3.164, 7.671, 8.397], [-5.905, 8.767, 8.397], [-8.647, 9.863, 8.397], [-9.807, 7.123, 8.397], [-12.549, 8.219, 8.397], [-15.29, 9.315, 8.397], [0.0, 0.0, 8.397], [-2.742, 1.096, 8.397], [-5.483, 2.192, 8.397], [-8.225, 3.288, 8.397], [-9.385, 0.548, 8.397], [-12.127, 1.644, 8.397], [-14.869, 2.74, 8.397], [-1.582, 3.836, 8.397], [-4.324, 4.931, 8.397], [-7.065, 6.027, 8.397], [-10.967, 4.384, 8.397], [-13.709, 5.479, 8.397], [-16.45, 6.575, 8.397], [-5.114, 6.849, 7.094], [-7.856, 7.945, 7.094], [-10.598, 9.041, 7.094], [-11.758, 6.301, 7.094], [-14.5, 7.397, 7.094], [-17.241, 8.493, 7.094], [-3.954, 9.589, 7.094], [-4.693, 0.274, 7.094], [-7.434, 1.37, 7.094], [-10.176, 2.466, 7.094], [-13.34, 10.137, 7.094], [-14.078, 0.822, 7.094], [-0.791, 1.918, 7.094], [-3.533, 3.014, 7.094], [-6.274, 4.11, 7.094], [-9.016, 5.205, 7.094], [-12.918, 3.562, 7.094], [-15.66, 4.658, 7.094], [-2.373, 5.753, 7.094]]}}, {"contact_thickness": "7 planes", "contact_strains": [0.007, -0.0145], "area_A2": 166.87, "weight": 0.5, "values": {"electron_barrier_eV": 1.028, "hole_barrier_eV": 1.384, "work_function_of_slab_underside_eV": 3.89, "vacuum_level_change_on_adding_sheet_eV": 1.318, "rigid_work_of_separation_J_per_m2": 5.069, "spacing_between_outer_planes_A": 1.52}, "largest_force_eV_per_A": 0.029, "structure_from_learned_potential": {"cell_A": [[-2.004, 10.411, 0.0], [-16.029, 0.0, 0.0], [0.0, 0.0, 31.158]], "symbols": ["In", "In", "Se", "Se", "In", "In", "Se", "Se", "In", "In", "Se", "Se", "In", "In", "Se", "Se", "In", "In", "Se", "Se", "In", "In", "Se", "Se", "In", "In", "Se", "Se", "In", "In", "Se", "Se", "In", "In", "Se", "Se", "In", "In", "Se", "Se", "In", "In", "Se", "Se", "In", "In", "Se", "Se", "V", "V", "V", "V", "V", "V", "V", "V", "V", "V", "V", "V", "V", "V", "V", "V", "V", "V", "V", "V", "V", "V", "V", "V", "V", "V", "V", "V", "V", "V", "V", "V", "V", "V", "V", "V", "V", "V", "V", "V", "V", "V", "V", "V", "V", "V", "V", "V", "V", "V", "V", "V", "V", "V", "V", "V", "V", "V", "V", "V", "V", "V", "V", "V", "V", "V", "V", "V", "V", "V", "V", "V", "V", "V", "V", "V", "V", "V", "V", "V", "V", "V", "V", "V", "V", "V", "V", "V", "V", "V", "V", "V", "V", "V", "V", "V", "V", "V", "V", "V", "V", "V", "V", "V", "V", "V", "V", "V", "V", "V", "V", "V", "V", "V", "V", "V", "V", "V", "V", "V", "V", "V", "V", "V", "V", "V", "V", "V", "V", "V", "V", "V", "V"], "positions_A": [[-29.056, 7.745, 22.594], [-30.283, 6.973, 20.113], [-28.79, 10.166, 23.62], [-29.273, 10.18, 17.138], [-31.094, 11.309, 22.844], [-31.295, 11.75, 20.087], [-30.956, 13.647, 24.158], [-31.013, 13.938, 17.136], [-33.013, 14.798, 22.839], [-32.184, 14.49, 20.06], [-33.131, 17.162, 24.053], [-32.658, 17.675, 17.118], [-25.444, 7.433, 21.215], [-26.456, 9.007, 18.397], [-24.932, 9.915, 22.123], [-25.549, 11.795, 17.116], [-27.205, 11.137, 21.699], [-28.596, 11.893, 19.369], [-26.788, 13.516, 22.804], [-27.73, 14.151, 18.201], [-29.182, 14.693, 22.481], [-29.272, 15.975, 19.875], [-28.794, 17.134, 23.508], [-29.578, 16.781, 17.088], [-20.928, 7.581, 21.152], [-20.82, 6.801, 18.402], [-21.192, 9.88, 22.46], [-19.876, 9.982, 17.692], [-22.902, 11.128, 20.874], [-22.78, 10.81, 18.044], [-23.008, 13.279, 22.431], [-21.559, 13.516, 17.134], [-24.97, 14.537, 21.141], [-24.715, 14.712, 18.328], [-25.111, 16.919, 22.232], [-25.716, 18.188, 17.168], [-16.97, 7.904, 22.53], [-16.365, 9.0, 19.944], [-17.206, 10.139, 24.013], [-16.439, 11.097, 17.047], [-18.952, 11.335, 22.433], [-18.246, 11.548, 19.71], [-19.233, 13.614, 23.778], [-18.278, 13.878, 18.16], [-20.809, 14.686, 21.973], [-20.533, 15.23, 19.21], [-21.291, 17.038, 23.044], [-19.73, 17.649, 18.221], [-9.406, 0.588, 15.775], [-12.298, 1.584, 15.828], [-15.055, 2.82, 15.972], [-0.292, -0.12, 15.789], [-2.75, 1.09, 15.865], [-5.582, 2.455, 15.938], [-8.31, 3.491, 16.042], [-10.882, 4.228, 15.998], [-13.653, 5.461, 15.827], [-16.694, 6.483, 16.044], [-1.472, 3.929, 15.947], [-4.242, 5.3, 16.04], [-6.809, 5.775, 15.969], [-9.615, 7.052, 15.82], [-12.567, 8.2, 15.833], [-15.42, 9.239, 15.873], [-3.114, 7.79, 16.197], [-5.54, 8.641, 16.062], [-8.532, 9.835, 15.939], [-13.37, 10.116, 14.402], [-14.16, 0.805, 14.413], [-0.852, 1.934, 14.423], [-4.019, 9.584, 14.306], [-4.68, 0.299, 14.541], [-7.404, 1.4, 14.452], [-10.19, 2.464, 14.43], [-12.933, 3.544, 14.419], [-15.678, 4.664, 14.421], [-2.397, 5.791, 14.442], [-3.54, 3.078, 14.463], [-6.25, 4.125, 14.366], [-8.968, 5.197, 14.416], [-11.708, 6.29, 14.403], [-14.53, 7.374, 14.418], [-17.287, 8.443, 14.437], [-5.079, 6.864, 14.409], [-7.745, 7.939, 14.473], [-10.537, 9.044, 14.49], [-15.29, 9.315, 12.942], [0.0, 0.0, 12.942], [-2.742, 1.096, 12.942], [-5.905, 8.767, 12.942], [-8.647, 9.863, 12.942], [-9.385, 0.548, 12.942], [-12.127, 1.644, 12.942], [-14.869, 2.74, 12.942], [-1.582, 3.836, 12.942], [-4.324, 4.931, 12.942], [-5.483, 2.192, 12.942], [-8.225, 3.288, 12.942], [-10.967, 4.384, 12.942], [-13.709, 5.479, 12.942], [-16.45, 6.575, 12.942], [-3.164, 7.671, 12.942], [-7.065, 6.027, 12.942], [-9.807, 7.123, 12.942], [-12.549, 8.219, 12.942], [-17.241, 8.493, 11.421], [-3.954, 9.589, 11.421], [-4.693, 0.274, 11.421], [-7.856, 7.945, 11.421], [-10.598, 9.041, 11.421], [-13.34, 10.137, 11.421], [-14.078, 0.822, 11.421], [-0.791, 1.918, 11.421], [-3.533, 3.014, 11.421], [-6.274, 4.11, 11.421], [-7.434, 1.37, 11.421], [-10.176, 2.466, 11.421], [-12.918, 3.562, 11.421], [-15.66, 4.658, 11.421], [-2.373, 5.753, 11.421], [-5.114, 6.849, 11.421], [-9.016, 5.205, 11.421], [-11.758, 6.301, 11.421], [-14.5, 7.397, 11.421], [-3.164, 7.671, 9.872], [-5.905, 8.767, 9.872], [-8.647, 9.863, 9.872], [-9.807, 7.123, 9.872], [-12.549, 8.219, 9.872], [-15.29, 9.315, 9.872], [0.0, 0.0, 9.872], [-2.742, 1.096, 9.872], [-5.483, 2.192, 9.872], [-8.225, 3.288, 9.872], [-9.385, 0.548, 9.872], [-12.127, 1.644, 9.872], [-14.869, 2.74, 9.872], [-1.582, 3.836, 9.872], [-4.324, 4.931, 9.872], [-7.065, 6.027, 9.872], [-10.967, 4.384, 9.872], [-13.709, 5.479, 9.872], [-16.45, 6.575, 9.872], [-5.114, 6.849, 8.356], [-7.856, 7.945, 8.356], [-10.598, 9.041, 8.356], [-11.758, 6.301, 8.356], [-14.5, 7.397, 8.356], [-17.241, 8.493, 8.356], [-3.954, 9.589, 8.356], [-4.693, 0.274, 8.356], [-7.434, 1.37, 8.356], [-10.176, 2.466, 8.356], [-13.34, 10.137, 8.356], [-14.078, 0.822, 8.356], [-0.791, 1.918, 8.356], [-3.533, 3.014, 8.356], [-6.274, 4.11, 8.356], [-9.016, 5.205, 8.356], [-12.918, 3.562, 8.356], [-15.66, 4.658, 8.356], [-2.373, 5.753, 8.356], [-7.065, 6.027, 7.0], [-9.807, 7.123, 7.0], [-12.549, 8.219, 7.0], [-13.709, 5.479, 7.0], [-16.45, 6.575, 7.0], [-3.164, 7.671, 7.0], [-5.905, 8.767, 7.0], [-8.647, 9.863, 7.0], [-9.385, 0.548, 7.0], [-12.127, 1.644, 7.0], [-15.29, 9.315, 7.0], [-2.004, 10.411, 7.0], [-2.742, 1.096, 7.0], [-5.483, 2.192, 7.0], [-8.225, 3.288, 7.0], [-10.967, 4.384, 7.0], [-14.869, 2.74, 7.0], [-1.582, 3.836, 7.0], [-4.324, 4.931, 7.0]]}, "structure_after_dft": {"cell_A": [[-2.004, 10.411, 0.0], [-16.029, 0.0, 0.0], [0.0, 0.0, 31.158]], "symbols": ["In", "In", "Se", "Se", "In", "In", "Se", "Se", "In", "In", "Se", "Se", "In", "In", "Se", "Se", "In", "In", "Se", "Se", "In", "In", "Se", "Se", "In", "In", "Se", "Se", "In", "In", "Se", "Se", "In", "In", "Se", "Se", "In", "In", "Se", "Se", "In", "In", "Se", "Se", "In", "In", "Se", "Se", "V", "V", "V", "V", "V", "V", "V", "V", "V", "V", "V", "V", "V", "V", "V", "V", "V", "V", "V", "V", "V", "V", "V", "V", "V", "V", "V", "V", "V", "V", "V", "V", "V", "V", "V", "V", "V", "V", "V", "V", "V", "V", "V", "V", "V", "V", "V", "V", "V", "V", "V", "V", "V", "V", "V", "V", "V", "V", "V", "V", "V", "V", "V", "V", "V", "V", "V", "V", "V", "V", "V", "V", "V", "V", "V", "V", "V", "V", "V", "V", "V", "V", "V", "V", "V", "V", "V", "V", "V", "V", "V", "V", "V", "V", "V", "V", "V", "V", "V", "V", "V", "V", "V", "V", "V", "V", "V", "V", "V", "V", "V", "V", "V", "V", "V", "V", "V", "V", "V", "V", "V", "V", "V", "V", "V", "V", "V", "V", "V", "V", "V", "V", "V"], "positions_A": [[-28.975, 7.505, 22.77], [-29.822, 6.855, 20.104], [-28.859, 10.013, 23.579], [-29.268, 10.175, 17.122], [-31.195, 11.188, 22.867], [-31.497, 11.584, 20.116], [-30.989, 13.529, 24.151], [-31.046, 13.965, 17.105], [-32.882, 14.758, 22.676], [-32.116, 14.389, 19.907], [-33.196, 17.001, 24.032], [-32.71, 17.673, 17.048], [-25.335, 7.157, 21.55], [-26.592, 8.976, 18.746], [-24.963, 9.785, 21.863], [-25.586, 11.734, 17.096], [-27.293, 11.011, 21.636], [-28.818, 11.924, 19.438], [-26.738, 13.286, 22.899], [-27.814, 14.132, 18.26], [-29.091, 14.529, 22.582], [-29.164, 15.875, 20.069], [-28.742, 16.931, 23.79], [-29.606, 16.814, 17.113], [-21.016, 7.467, 21.032], [-21.029, 6.743, 18.289], [-21.296, 9.761, 22.33], [-19.873, 9.888, 17.474], [-22.878, 10.956, 20.551], [-22.766, 10.64, 17.705], [-22.887, 13.145, 22.06], [-21.619, 13.336, 17.125], [-25.049, 14.385, 21.14], [-24.891, 14.712, 18.35], [-24.992, 16.708, 22.404], [-25.858, 18.149, 17.161], [-16.992, 7.803, 22.438], [-15.923, 8.751, 20.012], [-17.34, 9.999, 23.982], [-16.409, 11.107, 17.044], [-19.002, 11.068, 22.248], [-18.395, 11.364, 19.513], [-19.195, 13.546, 23.149], [-18.302, 13.772, 18.154], [-20.823, 14.675, 21.37], [-20.514, 15.503, 18.684], [-21.268, 16.863, 22.787], [-19.643, 17.936, 18.258], [-9.43, 0.564, 15.714], [-12.284, 1.619, 15.822], [-15.111, 2.847, 15.914], [-0.196, -0.087, 15.685], [-2.759, 1.047, 15.708], [-5.646, 2.433, 15.892], [-8.387, 3.468, 16.049], [-10.885, 4.262, 15.978], [-13.733, 5.446, 15.788], [-16.78, 6.517, 16.046], [-1.536, 3.882, 15.958], [-4.223, 5.226, 16.104], [-6.885, 5.716, 15.983], [-9.683, 6.964, 15.756], [-12.591, 8.18, 15.772], [-15.431, 9.248, 15.811], [-3.138, 7.704, 16.167], [-5.697, 8.512, 15.989], [-8.722, 9.73, 15.846], [-13.36, 10.137, 14.389], [-14.136, 0.82, 14.374], [-0.849, 1.931, 14.372], [-4.004, 9.535, 14.358], [-4.727, 0.26, 14.456], [-7.445, 1.392, 14.416], [-10.195, 2.473, 14.412], [-12.937, 3.551, 14.387], [-15.705, 4.672, 14.411], [-2.42, 5.766, 14.434], [-3.559, 3.056, 14.452], [-6.257, 4.104, 14.378], [-8.989, 5.166, 14.4], [-11.734, 6.289, 14.399], [-14.537, 7.377, 14.397], [-17.274, 8.434, 14.413], [-5.092, 6.826, 14.44], [-7.782, 7.909, 14.44], [-10.571, 9.027, 14.417], [-15.29, 9.315, 12.938], [0.0, 0.0, 12.938], [-2.742, 1.096, 12.938], [-5.905, 8.767, 12.938], [-8.647, 9.863, 12.938], [-9.385, 0.548, 12.938], [-12.127, 1.644, 12.938], [-14.869, 2.74, 12.938], [-1.582, 3.836, 12.938], [-4.324, 4.931, 12.938], [-5.483, 2.192, 12.938], [-8.225, 3.288, 12.938], [-10.967, 4.384, 12.938], [-13.709, 5.479, 12.938], [-16.45, 6.575, 12.938], [-3.164, 7.671, 12.938], [-7.065, 6.027, 12.938], [-9.807, 7.123, 12.938], [-12.549, 8.219, 12.938], [-17.241, 8.493, 11.44], [-3.954, 9.589, 11.44], [-4.693, 0.274, 11.44], [-7.856, 7.945, 11.44], [-10.598, 9.041, 11.44], [-13.34, 10.137, 11.44], [-14.078, 0.822, 11.44], [-0.791, 1.918, 11.44], [-3.533, 3.014, 11.44], [-6.274, 4.11, 11.44], [-7.434, 1.37, 11.44], [-10.176, 2.466, 11.44], [-12.918, 3.562, 11.44], [-15.66, 4.658, 11.44], [-2.373, 5.753, 11.44], [-5.114, 6.849, 11.44], [-9.016, 5.205, 11.44], [-11.758, 6.301, 11.44], [-14.5, 7.397, 11.44], [-3.164, 7.671, 9.91], [-5.905, 8.767, 9.91], [-8.647, 9.863, 9.91], [-9.807, 7.123, 9.91], [-12.549, 8.219, 9.91], [-15.29, 9.315, 9.91], [0.0, 0.0, 9.91], [-2.742, 1.096, 9.91], [-5.483, 2.192, 9.91], [-8.225, 3.288, 9.91], [-9.385, 0.548, 9.91], [-12.127, 1.644, 9.91], [-14.869, 2.74, 9.91], [-1.582, 3.836, 9.91], [-4.324, 4.931, 9.91], [-7.065, 6.027, 9.91], [-10.967, 4.384, 9.91], [-13.709, 5.479, 9.91], [-16.45, 6.575, 9.91], [-5.114, 6.849, 8.424], [-7.856, 7.945, 8.424], [-10.598, 9.041, 8.424], [-11.758, 6.301, 8.424], [-14.5, 7.397, 8.424], [-17.241, 8.493, 8.424], [-3.954, 9.589, 8.424], [-4.693, 0.274, 8.424], [-7.434, 1.37, 8.424], [-10.176, 2.466, 8.424], [-13.34, 10.137, 8.424], [-14.078, 0.822, 8.424], [-0.791, 1.918, 8.424], [-3.533, 3.014, 8.424], [-6.274, 4.11, 8.424], [-9.016, 5.205, 8.424], [-12.918, 3.562, 8.424], [-15.66, 4.658, 8.424], [-2.373, 5.753, 8.424], [-7.065, 6.027, 7.113], [-9.807, 7.123, 7.113], [-12.549, 8.219, 7.113], [-13.709, 5.479, 7.113], [-16.45, 6.575, 7.113], [-3.164, 7.671, 7.113], [-5.905, 8.767, 7.113], [-8.647, 9.863, 7.113], [-9.385, 0.548, 7.113], [-12.127, 1.644, 7.113], [-15.29, 9.315, 7.113], [-2.004, 10.411, 7.113], [-2.742, 1.096, 7.113], [-5.483, 2.192, 7.113], [-8.225, 3.288, 7.113], [-10.967, 4.384, 7.113], [-14.869, 2.74, 7.113], [-1.582, 3.836, 7.113], [-4.324, 4.931, 7.113]]}}], "notes_on_the_results": {"notes": ["in the first cell, the atoms of the sheet's lowest plane lie from 1.20 to 2.39 Å over the contact's top plane, and the barriers are means over places that differ by up to 0.45 eV", "in the second cell, the contact's top atoms have rearranged, by up to 0.41 Å over the learned potential's relaxation and DFT's, while the slab's underside was held flat, so the barriers and the step in the vacuum level include any change that this makes in the contact", "in the second cell, the atoms of the sheet's lowest plane lie from 1.15 to 2.37 Å over the contact's top plane, and the barriers are means over places that differ by up to 0.55 eV", "a bond in the sheet has changed by over 10%, so the barriers only say where the free sheet's edges would lie"]}, "run_times": ["starting structure from the learned potential PET-MAD, 2 runs (162 to 181 atoms): 192 to 244 s each on 16 vCPUs (AMD EPYC).", "r²SCAN+rVV10 relaxation in our DFT code, 2 runs (162 to 181 atoms): 2,417 to 3,126 s each on 60 vCPUs (AMD EPYC).", "r²SCAN+rVV10 single point in our DFT code, 2 runs (162 to 181 atoms): 329 to 793 s each on 60 vCPUs (AMD EPYC).", "r²SCAN+rVV10 single points on the whole and its two parts in our DFT code, 2 runs (162 to 181 atoms): 457 to 896 s each on 60 vCPUs (AMD EPYC)."]}